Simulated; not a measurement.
{"formula": "CuNiV4O12", "space_group": "C2", "property": "lattice thermal conductivity", "of": {"temperature_K": 600}, "method": {"name": "the phonons' Boltzmann equation with three-phonon, four-phonon and isotope scattering but none by spins, and wave-like tunnelling between branches, on forces from r²SCAN+U", "program": "The DFT code, phono3py 4.13 and FourPhonon 1.3, with our own scripts for the force constants", "known_error": "In our tests near 300 K, some in PBEsol, crystals that were too anharmonic for this method or had imaginary modes came out at 0.3 to 4 times the measured value."}, "notes": ["The crystal is taken as perfectly ordered, and any mixing of its elements on one kind of site, as in a solid solution, would usually lower the conductivity, and greatly if their masses differ widely.", "The forces are those of the ferromagnetic state that was calculated, at 0 K. Heat that the spins carry is left out, and so is their scattering of phonons. That scattering would lower the lattice's part, above all where the spins are disordered. In our test at 300 K, MnF₂, MnO and MnTe, and NiO and Fe₂O₃ with a U, came out at 0.7 to 1.4 times their measured conductivities, but Cr₂O₃ at 3.4 times.", "An element's sites are numbered in the order in which the structure lists them.", "Wavevectors q are in the reciprocal axes of the conventional cell.", "The remaining notes are on the crystal's structure and ground state.", "r²SCAN binds monovalent Cu in oxides too weakly against divalent Cu and the metal, by about 0.1 eV for each Cu atom in our test against measurement. So it makes Cu₂O unstable against CuO and Cu, though the real one is stable.", "r²SCAN+U can choose the wrong magnetic order, or give one to a crystal that really has none."], "caution": "Some of these results are doubtful; see the notes after them.", "structure": {"cell": {"a": 9.76, "b": 8.753, "c": 5.822, "beta": 109.39}, "sites": [["Cu", "2a", 0, -0.0021, 0], ["Ni", "2b", 0, 0.8363, 0.5], ["V", "4c", 0.1996, 0.5063, 0.4835], ["V", "4c", 0.205, 0.3229, 0.9915], ["O", "4c", 0.1103, 0.8376, 0.8924], ["O", "4c", 0.1203, 0.003, 0.4215], ["O", "4c", 0.1353, 0.4249, 0.1873], ["O", "4c", 0.1418, 0.4008, 0.6975], ["O", "4c", 0.1438, 0.6842, 0.4718], ["O", "4c", 0.1474, 0.1444, 0.9829]], "relaxed_in": "r²SCAN+U (U = 2.4 eV on Ni and 1 eV on V)", "starting_structure": "a calculated one from the Materials Project"}, "values": {"conductivity_W_per_m_K": null}, "ground_state": {"method": "r²SCAN+U", "program": "dft", "energy_above_hull_meV_per_atom": 10, "magnetic_order": "ferromagnetic", "kind_of_order_is_decided_in_this_method": false}, "notes_on_the_results": {"notes": ["The conductivity isn't settled, since at 600 K the calculated widths of its phonons are on average 9.6% of their frequencies, and we trust this perturbation theory only up to 8%. Without four-phonon scattering, whose calculated rates are unsure once they are so high, the mean width would be 5.9%. The fitted force constants give no imaginary phonon.", "The solution itself came to 1.52 W/(m K), as a mean over directions. That and the figures below may be far off, and count as no values. In our tests, crystals that were too anharmonic mostly came out at 0.4 to 0.9 times their measured conductivities, but CuI at 4 times. The force constants were fitted to the forces in 142 randomly displaced supercells, with Born charges found by perturbation theory with PBEsol+U, on the crystal as relaxed in that, with a U of 7 eV on Cu, 6.2 eV on Ni and 2.4 eV on V.", "By direction, the solution came to 1.42 W/(m K) along a, 1.50 along b and 1.81 along c, and its principal values are 1.20, 1.50 and 1.86. The lowest lies 16° from the normal to b and c.", "The heat capacity is 2.87 MJ/(m³ K). In displacements as large as classical thermal motion's, the cubic forces are 22% of the harmonic ones. The strongest bonds set that figure, which says little of a loosely held atom. Over all the modes, most of which carry little heat, the phonons' widths are on average 9.6% of their frequencies, and would be 5.9% without four-phonon scattering. Four-phonon collisions make 37% of the scattering of those that carry the heat.", "Half of the heat is carried by phonons below 65 cm⁻¹, and nine tenths below 714, in a spectrum that reaches 1022 and whose widest gap runs from 599 to 670. Half is carried by free paths of over 1.8 nm, in modes that hold 1.6% of the heat capacity. Half is carried by phonons that are faster than 2.6 km/s, and half by those that live longer than 0.85 ps. These medians follow whichever modes still carry the heat, so more scattering can raise them.", "By frequency, in steps of 100 cm⁻¹ from zero, the shares of the heat are 61, 14, 5, 3, 0, 3, 2 and 7%, with 5% above 800. By branch, counted from the lowest at each wavevector, the first 6 carry 22, 21, 13, 3, 3 and 1%, and the other 48 together 37%.", "These are the 8 modes with the largest shares of the heat on this mesh of 350 wavevectors, each with its number of equivalent wavevectors, its frequency, speed and lifetime, and their joint share: branch 3 at q = (0, 1/5, 0), ×2, 40 cm⁻¹, 4.9 km/s, 7.3 ps, 4.6%; branch 1 at q = (1/5, 1/5, 0), ×4, 30 cm⁻¹, 2.9 km/s, 9.4 ps, 3.5%; branch 1 at q = (0, 1/5, 0), ×2, 20 cm⁻¹, 2.6 km/s, 16 ps, 2.8%; branch 1 at q = (0, 0, 1/7), ×2, 22 cm⁻¹, 3.0 km/s, 11 ps, 2.7%; branch 2 at q = (0, 0, 1/7), ×2, 26 cm⁻¹, 2.8 km/s, 11 ps, 2.4%; branch 2 at q = (1/5, 1/5, 0), ×4, 32 cm⁻¹, 2.9 km/s, 5.7 ps, 2.1%; branch 2 at q = (1/5, 0, 0), ×2, 24 cm⁻¹, 3.2 km/s, 8.1 ps, 1.9%; branch 1 at q = (1/5, 0, 0), ×2, 22 cm⁻¹, 3.0 km/s, 7.3 ps, 1.5%. The modes nearest Γ also stand for the longer waves that the mesh misses, so their shares, and those of the lowest frequencies, depend on the mesh. The four-phonon rates are sampled at random, so the lifetime and share of a mode that is scattered mostly that way can be far off.", "It would be 36% higher without four-phonon scattering, the same with one isotope of each element, and the same by relaxation times, which treat every collision as resisting the flow. Tunnelling between modes gives 53% of it, or 0.81 W/(m K), which is left out of the shares of the heat above. Our own correction for the longest sound waves, which phono3py's mesh samples poorly, gives 6% of the conductivity. In grains of 100 nm, whose walls scatter every phonon, it is 1.46 W/(m K), or 96% as much. That includes 0.81 W/(m K) of tunnelling, which was calculated again with the walls' scattering added to the modes' widths. Of the heat in those grains, tunnelling aside, half is carried below 75 cm⁻¹ and nine tenths below 720, and the lowest three branches carry 52%. With tunnelling, the conductivity within such a grain is 1.38 W/(m K) along a, 1.41 along b and 1.76 along c. Tunnelling isn't calculated again for the mean values without four-phonon scattering and with one isotope of each element, but is held at 0.81 W/(m K).", "By the fitted force constants, the lowest optical mode at Γ is 78 cm⁻¹, with 62% of its kinetic energy on O (21% on O3 and 20% on O6), 27% on V (14% on V1 and 13% on V2) and 11% on Cu; and the lowest mode of the waves that double the cell, at the zone-boundary point q = (1, 0, 0), is 15 cm⁻¹, with 57% of its kinetic energy on O (17% on O5 and 13% on O6) and 43% on V (24% on V1 and 19% on V2). Under 40 cm⁻¹ the fit can be off by tens of cm⁻¹, and can hide a weak instability. A mode can be low because its atoms are heavy, so these shares needn't show which atom is held most loosely.", "At 600 K its phonons are strongly damped. Heat then also shifts their frequencies, which is left out, and can change the value by a third or more.", "In its harmonic spectrum, by frozen waves, a mode at Γ or on the zone's boundary is too soft, beside the calculation's noise, to be sure of its frequency or that it's real.", "The remaining notes are on the crystal's structure and ground state.", "The magnetic order is undecided, since the lowest states are too close to rank with confidence.", "The crystal has moments on Cu, which has no U, and in our tests on such compounds the gap in r²SCAN+U was typically a third of HSE06's."]}, "run_times": {"this_property": ["Drawing of randomly displaced supercells: 4 s on 4 vCPUs (AMD EPYC).", "r²SCAN+U single point, 146 runs (spin-polarised): from 13 s (54 atoms, 9 k-points) to 3.9 min (90 atoms, 12 k-points) on 16 vCPUs, summing to 2.2 h.", "PBEsol+U single point, 5 runs (18 atoms, spin-polarised): from 18 s (30 k-points, light settings) to 56 s (168 k-points) on 4 vCPUs (Intel Xeon), summing to 2.6 min.", "PBEsol+U search for the lowest filling of the orbitals, 2 runs (18 atoms, 12 k-points, spin-polarised, light settings): 7 to 74 s each on 4 vCPUs.", "PBEsol+U relaxation (18 atoms, 45 k-points, spin-polarised, 6 steps): 37 s on 4 vCPUs (AMD EPYC 9R45).", "PBEsol+U single point with band energies, 2 runs (18 atoms, 168 k-points, spin-polarised): 48 s (bands at 29 k-points) and 3.3 min (bands at 108 k-points) on 4 vCPUs.", "PBEsol+U DFPT permittivity and Born charges with their ground state (18 atoms, 60 k-points, further k-points of its own for the field's response, spin-polarised): 67 s on 16 vCPUs (AMD EPYC).", "phono3py and FourPhonon, phonon Boltzmann transport with three-phonon scattering and randomly sampled four-phonon processes, after a fit of force constants to given forces (18 atoms, 350 three-phonon q-points): 11 min on 16 vCPUs (Intel Xeon).", "Together these used 38 vCPU-hours."]}}